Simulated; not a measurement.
{"formula": "YMnW2O8", "space_group": "P-1", "property": "refractive index and optical absorption", "method": {"name": "r²SCAN+U by independent particles, moved to HSE06's gap, without excitons, local fields, phonons or spin–orbit coupling", "program": "dft", "known_error": "We have no test on magnets, and in our tests on 54 other crystals with direct gaps over 1.2 eV, it missed the refractive index measured below the gap by 3% on average."}, "notes": ["Those differ slightly, which adds to the error of any difference between the runs, and can by itself fail a check.", "In a magnet one shift for all transitions is crude, and those within an ion's own shell, which colour many such crystals, are missing. If p, d or f levels of W form a band edge, spin–orbit coupling mixes them, which can brighten a weak or forbidden transition, though not one that parity forbids, and can shrink the spread between polarisations.", "Spin–orbit coupling, which is left out, may change the gap and this spectrum.", "The onsets share the error of HSE06's gap. In our tests on 44 magnetic insulators of 3d metals, HSE06 missed the measured gap, mostly an edge of absorption, by 0.7 eV on average, and was usually too wide.", "The remaining notes are on the crystal's structure and ground state.", "The gap in r²SCAN+U may be too narrow, but a U on Mo or W can also open a gap in a crystal that is really a metal.", "The magnetic orders were compared without spin–orbit coupling, which is strong on W, and can change which is lowest.", "r²SCAN+U can choose the wrong magnetic order, or give one to a crystal that really has none."], "caution": "Some of these results are doubtful; see the notes after them.", "structure": {"cell": {"a": 5.066, "b": 5.728, "c": 10.085, "alpha": 91.88, "beta": 94.62, "gamma": 91.03}, "sites": [["Y", "2i", 0.2226, 0.2945, 0.2383], ["Mn", "2i", 0.2521, 0.2848, 0.7647], ["W", "2i", 0.2493, 0.8168, 0.0091], ["W", "2i", 0.2512, 0.8185, 0.4961], ["O", "2i", 0.0258, 0.0561, 0.8808], ["O", "2i", 0.0429, 0.1036, 0.4028], ["O", "2i", 0.0876, 0.6241, 0.3716], ["O", "2i", 0.1329, 0.5865, 0.8788], ["O", "2i", 0.3789, 0.6238, 0.1425], ["O", "2i", 0.4025, 0.6289, 0.6142], ["O", "2i", 0.4599, 0.1066, 0.1006], ["O", "2i", 0.4621, 0.0986, 0.6067]], "relaxed_in": "r²SCAN+U (U = 1.7 eV on Mn and 3 eV on W)", "starting_structure": "a calculated one from the Materials Project"}, "values": {"refractive_index_at_long_wavelengths": 2.28, "electronic_permittivity": 5.21, "refractive_index_at_589_nm": 2.39, "refractive_index_at_589_nm_by_polarisation": {"at 8° from b": 2.31, "at 37° from c": 2.4, "at 42° from a": 2.45}, "birefringence_at_long_wavelengths": 0.191, "birefringence_at_589_nm": 0.141, "abbe_number": null, "onset_of_direct_absorption_at_1_per_μm_eV": 1.52, "onset_above_band_gap_eV": 0.61, "onset_of_direct_absorption_at_10_per_μm_eV": 4.01, "direct_absorption_at_589_nm_per_μm": 1.3, "efficiency_of_an_ideal_solar_cell_0.5_μm_thick_by_direct_absorption_percent": 17.1}, "ground_state": {"method": "r²SCAN+U", "program": "dft", "energy_above_hull_meV_per_atom": 31, "magnetic_order": "antiferromagnetic"}, "notes_on_the_results": {"notes": ["Every transition is moved down by 0.07 eV, which makes the least direct gap 0.94 eV, as in HSE06. The band gap in HSE06 is 0.91 eV, and without phonons nothing is absorbed between the two.", "The transition across r²SCAN+U's least direct gap is weak: its Kane energy 2|p|²/m is 0.01 eV, as a mean over polarisations. No transition at that point up to 3.0 eV higher has a mean Kane energy of 1 eV.", "Direct absorption that is under 1 per μm, but can still matter in a thick piece, begins at the least direct gap of 0.94 eV.", "Some polarisation reaches 1 per μm at 1.40 eV, and at 2.24 eV all of them do, a spread of 0.85 eV. The first polarisation lies at 44° from c and the last at 25° from b, 73° apart. In between, the strongest absorption falls back to 1.7 per μm, at 2.05 eV.", "Up to 8 eV, the mean ε₂, smoothed, has peaks of 0.48 at 1.7 eV, 0.82 at 2.5 eV, 1.1 at 3.3 eV and 5.4 at 5.5 eV.", "Light of 589 nm lies above the direct gap, so the index there is the real part of a complex one, which we haven't tested and which can change fast with the wavelength. The mean index rises by 0.0587 from 656 to 486 nm, for an Abbe number of 23.7, which doesn't count, since the crystal absorbs at or near those wavelengths.", "Sunlight (AM1.5G) offers 52.1 mA/cm² above the band gap of 0.91 eV, of which a film 500 nm thick on a mirror, with no reflection at its front, absorbs 30.6. With only the radiative loss of a perfect absorber with that gap, a film's efficiency would be 17.1%.", "HSE06 can hold up moments and open a false gap in a compound of a 4d or 5d metal that is really a metal, as many ruthenates and molybdates are.", "The remaining notes are on the crystal's structure and ground state.", "In rougher runs, whose k-points may differ, another magnetic order has nearly the lowest one's energy, and a gap in r²SCAN+U that is about 0.3 eV narrower.", "A U works against bonds between atoms of Mo or W, and favours moments in their place: in our tests with r²SCAN, it removed the pairs of MoO₂'s measured structure, and took the real La₂Mo₂O₇ from 9 to 67 meV per atom above the hull. Here such atoms have moments and lie near enough to bond, so those moments, the structure and any gap may be false, and the crystal may seem more stable than it is."]}, "run_times": {"this_property": ["HSE06 single point with band energies (48 atoms, 12 k-points, bands at 5 k-points, spin-polarised): 1.8 min on 32 vCPUs (AMD EPYC).", "PBEsol+U single point, 2 runs (48 atoms, 8 k-points, spin-polarised): 30 to 33 s each on 4 vCPUs (AMD EPYC).", "PBEsol+U search for the lowest filling of the orbitals (48 atoms, 8 k-points, spin-polarised, light settings): 3.7 min on 16 vCPUs (AMD EPYC).", "HSE06 single point with band energies (48 atoms, 12 k-points, bands at 5 k-points, spin-polarised): 15 min on 32 vCPUs (AMD EPYC).", "r²SCAN+U single point with independent-particle optics, 2 runs (48 atoms, 80 k-points, spin-polarised): 6.0 min (1 k-point for the optics, 140 empty bands) and 75 min (211 empty bands) on 16 vCPUs (AMD EPYC).", "Together these used 32 vCPU-hours."]}}